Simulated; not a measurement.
{"formula": "LaYPS", "space_group": "R3m", "property": "plasma frequency and Fermi velocity", "method": {"name": "r²SCAN", "program": "The DFT code and BoltzTraP2 26.3.1", "known_error": "In our tests on 28 metals, its plasma frequencies missed the measured ones by 13% in the median and were mostly too high, most of all in the magnets Fe and FeSn, at 1.7 and 2.6 times the measured."}, "notes": ["BoltzTraP2 interpolated the bands from 663 irreducible k-points. The sums over the Fermi surface are at 300 K, without spin–orbit coupling. The plasma frequency is Drude's, unscreened. All electrons are taken to have one mean free path λ, which isn't calculated. Correlations that make electrons heavier are left out."], "values": {"plasma_frequency_eV": 4.58, "rms_fermi_velocity_1e5_m_per_s": 7.57, "resistivity_times_mean_free_path_1e-16_ohm_m2": 18.3, "lowest_plasma_frequency_eV": 4.54, "highest_plasma_frequency_eV": 4.65, "resistivity_times_mean_free_path_along_best_axis_1e-16_ohm_m2": 17.4, "resistivity_times_mean_free_path_along_worst_axis_1e-16_ohm_m2": 18.8}, "structure": {"cell": {"a": 4.087, "c": 20.172}, "sites": [["La", "3a", 0, 0, 0], ["Y", "3a", 0, 0, 0.4951], ["P", "3a", 0, 0, 0.7529], ["S", "3a", 0, 0, 0.2418]], "relaxed_in": "r²SCAN", "starting_structure": "a calculated one from the Alexandria database"}, "ground_state": {"method": "r²SCAN", "program": "dft", "energy_above_hull_meV_per_atom": 24, "magnetic_order": "none"}, "notes_on_the_results": {"notes": ["The plasma frequency is 4.54 eV in the ab plane and 4.65 along c, with a root mean square of 4.58. On their own k-mesh, these sums have 0.34 states per eV and atom at the Fermi level.", "The resistivity times λ is 18.8 × 10⁻¹⁶ Ω m² in the ab plane and 17.4 along c, with a harmonic mean of 18.3."]}, "run_times": {"this_property": ["r²SCAN single point with band energies, 4 runs (4 atoms, 500 k-points): from 14 s (bands at 98 k-points) to 20 s (bands at 320 k-points) on 4 vCPUs (AMD EPYC), summing to 69 s.", "r²SCAN single point with band energies (4 atoms, 500 k-points, bands at 663 k-points): 8 s on 16 vCPUs (AMD EPYC).", "BoltzTraP2, band interpolation and Boltzmann transport, 3 runs (4 atoms, 2 bands): from 6 s (98 irreducible k-points) to 8 s (663 irreducible k-points) on 4 vCPUs (AMD EPYC), summing to 20 s.", "Together these used 8.1 vCPU-minutes."]}}